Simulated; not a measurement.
{"property": "how strain changes a hop's barrier", "host": "zinc-blende CdTe", "formula": "CdTe", "defect": "an interstitial Ag", "symbol": "Ag_i", "method": "Plane-wave PAW DFT, in a supercell of 256 sites with one k-point away from Γ, Gaussian smearing of 0.01 eV and no symmetry, at 0 K and without vibrations, dispersion or spin–orbit coupling. The starts are the lowest form and the highest saddle of the lowest path for long-range travel that a search with elastic bands had found in r²SCAN, without strain and with an older build. r²SCAN relaxed the atoms to 0.005 eV/Å without strain, and to 0.01 at each strain of the series. The saddle, to twice those forces, came from a minimum-mode search that tested its curvature and order once but not its ends, and was mostly followed by relaxations across that mode and our own Newton steps along it. HSE06 and PBEsol each moved the atoms again, without strain. Each method has its own lattice and elastic constants, and its cutoff's middle is 450 eV in r²SCAN, 390 eV in HSE06 and 390 eV in PBEsol. Each relaxed cell was searched for lower electronic states. A strained one starts from the unstrained structure and magnetic order, so another form may come lower under strain. Dipoles come from the stress less the perfect supercell's, averaged over the defect's own symmetry. Charged formation energies have Kumagai and Oba's correction, with r²SCAN's static permittivity and its slope in the strain. Their dipoles take the band edge's own slope, in place of the program's estimated offset. A barrier is a plain difference of energies.", "known_error": "This kind missed its check against measurements. The main methods missed five measured migration volumes, all small, by 93% of their mean size on average. Only one was in a host with a gap, germanium, where r²SCAN has the right sign but over twice the size. No saddle's anisotropy was checked. A migration volume can depend on the supercell's size, mostly in oxides and Ge. In r²SCAN a larger supercell changed 13 of 77 migration volumes by over 10% and 0.5 Å³, with a median of 19% among those. Ten of them were among the 32 in oxides, and two among the five in Ge.", "definitions": "Strain and stress are positive in tension. The conventional cell's a lies along x and its b in the plane of x and y, and tensors are listed as xx, yy, zz, yz, xz and xy. The elastic dipole is minus the formation energy's slope in the strain, with the atoms' chemical potentials fixed. The relaxation volume is that energy's slope in the pressure, where 1 Å³ is 6.24 meV/GPa. It's the crystal's change of volume at a fixed number of sites. An atom's listed neighbours are only its nearest, and may leave out bonds that are over about a tenth longer. A charged defect's values depend on where its electrons go, and have the Fermi level tied to the valence band's top unless they name the conduction band. Where a strain splits either edge, dipoles and slopes take its mean. The barrier is the saddle's energy over the lowest form's, which needn't lie beside it, and leaves out the defect's formation. The migration dipole is the saddle's less the mean over the lowest form's orientations, and a positive migration volume means that pressure raises the barrier. Under biaxial strain the crystal is a film on the named plane with a free face, and under uniaxial stress a bar along the named direction with free sides, both by linear elasticity. Slopes are for the printed orientation under each equivalent plane or direction. The series takes at each sign the one that lowers the energy most, as if the defect could turn, and does so for the form and the saddle separately, so it gives the easiest copy of this hop, which needn't be enough for long-range travel. The barrier's slopes hold only while a strain splits the lowest form's orientations by less than kT.", "notes": ["Another form lay within 0.15 eV of the lowest, and could fall below it under strain.", "This charge needn't be the stable one at a given Fermi level."], "host_crystal": {"space_group": "F-43m", "a_b_c_Å": {"r²SCAN": [6.557, 6.557, 6.557], "HSE06": [6.564, 6.564, 6.564], "PBEsol": [6.489, 6.489, 6.489]}, "volume_per_atom_Å3": {"r²SCAN": 35.25, "HSE06": 35.35, "PBEsol": 34.16}, "bulk_modulus_GPa": {"r²SCAN": 40, "HSE06": 40, "PBEsol": 41}, "elastic_constants_in_r²SCAN_GPa": {"C11": 52, "C12": 35, "C44": 20}, "band_gap_eV": {"r²SCAN": 1.17, "HSE06": 1.5, "PBEsol": 0.65}, "gap_under_pressure_meV_per_GPa": {"r²SCAN": 79.7, "HSE06": 86.0, "PBEsol": 70.5}}, "lowest_form": {"charge": 1, "net_spin_μB": 0, "structure_in_r²SCAN": {"point_group_within_0.04_Å": "-43m", "in_words": "One Ag lies between the sites, with 4 Te at 2.90 Å and 6 Cd at 3.33 to 3.34 Å.", "nearest_atoms_Å": ["Ag 0.00 0.00 0.00", "Te 1.68 -1.67 -1.68", "Te -1.67 1.67 -1.68", "Te -1.67 -1.68 1.67", "Te 1.68 1.68 1.67", "Cd 0.00 0.00 3.33", "Cd 0.00 -3.34 -0.01", "Cd 3.34 0.00 0.00", "Cd -3.34 0.00 0.00", "Cd 0.00 3.34 0.00", "Cd 0.00 0.00 -3.34"]}, "Bader_charges_and_volumes_in_r²SCAN": "Ag +0.18 e and 22.6 Å³; the perfect host's Cd +0.62 e and 24.9 Å³; the perfect host's Te -0.62 e and 45.6 Å³", "elastic_dipole_eV": {"r²SCAN": [4.2, 4.2, 4.2, 0.0, 0.0, 0.0], "HSE06": [4.4, 4.4, 4.4, 0.0, 0.0, 0.0], "PBEsol": [4.0, 4.0, 4.0, 0.0, 0.0, 0.0]}, "relaxation_volume_Å3": {"r²SCAN": 16.8, "HSE06": 17.7, "PBEsol": 15.4}, "relaxation_volume_with_the_Fermi_level_at_the_conduction_band_Å3": {"r²SCAN": 29.6, "HSE06": 31.4, "PBEsol": 26.7}}, "saddle": {"charge": 1, "net_spin_μB": 0, "structure_in_r²SCAN": {"point_group_within_0.04_Å": "3m", "in_words": "One Ag lies between the sites, with 3 Cd at 2.93 Å, 3 Te at 3.05 Å and 1 Cd at 3.26 Å.", "nearest_atoms_Å": ["Ag 0.00 0.00 0.00", "Cd -1.51 -1.51 -2.01", "Cd 2.01 -1.51 1.51", "Cd -1.51 2.01 1.51", "Te 0.24 0.24 3.03", "Te 0.24 -3.03 -0.24", "Te -3.03 0.24 -0.24", "Cd 1.88 1.88 -1.88"]}, "Bader_charges_and_volumes_in_r²SCAN": "Ag +0.25 e and 21.5 Å³", "elastic_dipole_eV": {"r²SCAN": [3.4, 3.4, 3.4, 0.2, 0.2, -0.2], "HSE06": [3.4, 3.4, 3.4, 0.2, 0.2, -0.2], "PBEsol": [3.2, 3.2, 3.2, 0.2, 0.2, -0.2]}, "relaxation_volume_Å3": {"r²SCAN": 13.4, "HSE06": 13.6, "PBEsol": 12.5}, "relaxation_volume_with_the_Fermi_level_at_the_conduction_band_Å3": {"r²SCAN": 26.2, "HSE06": 27.4, "PBEsol": 23.8}}, "hop": {"largest_moves_between_its_ends": "Ag by (-3.3, -3.3, 0.0) Å", "barrier_eV": {"r²SCAN": 0.14, "HSE06": 0.19, "PBEsol": 0.13}, "migration_dipole_eV": {"r²SCAN": [-0.8, -0.8, -0.8, 0.2, 0.2, -0.2], "HSE06": [-1.0, -1.0, -1.0, 0.2, 0.2, -0.2], "PBEsol": [-0.8, -0.8, -0.8, 0.2, 0.2, -0.2]}, "migration_volume_Å3": {"r²SCAN": -3.4, "HSE06": -4.0, "PBEsol": -3.0}, "slopes_of_the_barrier": {"meV_per_%_of_biaxial_strain": {"(0 0 1), (0 1 0), (1 0 0)": {"r²SCAN": 6, "HSE06": 7, "PBEsol": 5}}, "meV_per_%_of_strain_under_uniaxial_stress": {"[1 1 0], [1 0 -1], [0 1 -1]": {"r²SCAN": 5, "HSE06": 6, "PBEsol": 5}, "[1 -1 0], [0 1 1], [1 0 1]": {"r²SCAN": 1, "HSE06": 1, "PBEsol": 0}}}, "classical_rates_with_an_assumed_prefactor_of_1e13_per_s": {"at_400_°C": "A method's barrier is under 3 kT, so such a rate doesn't apply."}}, "agreement_of_the_methods": "Each of the defect's volumes and slopes has 3 methods. Of the 5 that aren't close to zero, they agree on every sign, and their range is a median 13% of the largest size.", "series_in_r²SCAN": {"hydrostatic_pressure": {"volume_change_%": [-1.5, 0.0, 1.5], "pressure_GPa": [0.63, 0.0, -0.58], "lowest_form": {"mean_distance_from_Ag_to_its_4_nearest_Te_Å": [2.894, 2.901, 2.906]}, "saddle": {"mean_distance_from_Ag_to_its_4_nearest_Cd_Å": [3.021, 3.012, 3.008]}, "barrier_eV": [0.134, 0.144, 0.159]}, "biaxial_strain_on_(0 0 1)_unless_another_is_named": {"strain_%": [-2.0, -1.0, 0.0, 1.0, 2.0], "stress_GPa": [-0.84, -0.41, 0.0, 0.38, 0.74], "volume_change_per_unit_strain": 0.65, "lowest_form": {"mean_distance_from_Ag_to_its_4_nearest_Te_Å": [2.895, 2.898, 2.901, 2.903, 2.906]}, "saddle": {"mean_distance_from_Ag_to_its_4_nearest_Cd_Å": [3.036, 3.008, 3.012, 3.017, 3.025]}, "barrier_eV": [0.13, 0.136, 0.144, 0.147, 0.142]}, "uniaxial_stress_along_[1 1 0]_unless_another_is_named": {"strain_%": [-1.0, 0.0, 1.0], "stress_GPa": [-0.4, 0.0, 0.39], "volume_change_per_unit_strain": 0.33, "lowest_form": {"mean_distance_from_Ag_to_its_4_nearest_Te_Å": [2.899, 2.901, 2.902]}, "saddle": {"direction": ["[1 1 0]", null, "[1 -1 0]"], "mean_distance_from_Ag_to_its_4_nearest_Cd_Å": [3.009, 3.012, 3.014]}, "barrier_eV": [0.139, 0.144, 0.145]}}, "run_times": ["r²SCAN relaxation and search for lower states of the perfect supercell, in the DFT code (256 atoms): 874 s on 32 vCPUs (Intel Xeon).", "r²SCAN relaxation and search for lower states, in the DFT code (257 atoms): 1,102 s on 32 vCPUs (AMD EPYC 9755).", "r²SCAN relaxations and searches for lower states under strain of the perfect supercell, in the DFT code, 4 runs (256 atoms): 649 to 2,309 s each on 32 vCPUs (AMD EPYC, AMD EPYC 9755).", "r²SCAN relaxations and searches for lower states under strain, in the DFT code (257 atoms): 7,285 s on 32 vCPUs (Intel Xeon 6975P-C).", "r²SCAN saddle search and search for lower states, in the DFT code (257 atoms): 4,349 s on 32 vCPUs (Intel Xeon 6975P-C).", "r²SCAN saddle searches and searches for lower states under strain, in the DFT code (257 atoms): 13,310 s on 32 vCPUs (AMD EPYC 9755).", "HSE06 relaxation and search for lower states of the perfect supercell, in the DFT code (256 atoms): 171 s on one H100.", "HSE06 relaxation and search for lower states, in the DFT code (257 atoms): 176 s on one H100.", "HSE06 saddle search and search for lower states, in the DFT code (257 atoms): 179 s on one H100.", "PBEsol relaxation and search for lower states of the perfect supercell, in the DFT code (256 atoms): 576 s on 32 vCPUs (AMD EPYC 9755).", "PBEsol relaxation and search for lower states, in the DFT code (257 atoms): 591 s on 32 vCPUs (AMD EPYC 9755).", "PBEsol saddle search and search for lower states, in the DFT code (257 atoms): 588 s on 32 vCPUs (AMD EPYC 9755)."]}